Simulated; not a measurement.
{"formula": "Ni3Se4O10Cl2", "space_group": "C2/m", "property": "Bader charges", "method": {"name": "r²SCAN+U (U = 2.4 eV on Ni), with Bader's analysis of the density", "program": "our DFT code", "known_error": "In our tests on over 100 crystals, our DFT code's and VASP's mean charges of an element differed by 0.01 e in the median, and by about 0.3 e at most, in perchlorates, where our DFT code's match a calculation with all the electrons."}, "notes": ["Sites are numbered by element in the order of the structure's list, and are given only where an element's atoms differ by 0.05 e or more.", "A Bader charge is not an oxidation state: in a salt it's usually smaller, and in an alloy it also counts how the atoms share the space.", "Our own script averages the atoms' charges, and gives any maximum of the density on a bond between two like atoms of a non-metal or metalloid to those atoms.", "The remaining notes are on the crystal's structure and ground state.", "In our tests on oxides of divalent Mn or Ni, the gap in r²SCAN with a U was mostly too narrow, by up to 1.8 eV.", "r²SCAN+U can choose the wrong magnetic order, or give one to a crystal that really has none."], "values": {"mean_charges_e": {"Ni": 1.35, "Se": 2.1, "Cl": -0.62, "O": -1.12}, "charges_of_unlike_sites_e": {"O1": -1.07, "O2": -1.14, "O3": -1.13}, "mean_basin_volumes_Å3": {"Ni": 9.4, "Se": 15.6, "Cl": 24.9, "O": 13.8}}, "structure": {"cell": {"a": 7.263, "b": 13.847, "c": 5.771, "beta": 106.79}, "sites": [["Ni", "2a", 0, 0, 0], ["Ni", "4h", 0, 0.1272, 0.5], ["Se", "8j", 0.1517, 0.338, 0.7769], ["Cl", "4i", 0.2031, 0, 0.7438], ["O", "4h", 0, 0.3879, 0.5], ["O", "8j", 0.1405, 0.1095, 0.2345], ["O", "8j", 0.1854, 0.2236, 0.7109]], "relaxed_in": "r²SCAN+U (U = 2.4 eV on Ni)", "starting_structure": "a calculated one from the Materials Project"}, "ground_state": {"method": "r²SCAN+U", "program": "our DFT code", "energy_above_hull_meV_per_atom": 0, "magnetic_order": "ferrimagnetic"}, "run_times": {"this_property": ["Our DFT code, r²SCAN+U single point with Bader charges (19 atoms, 150 k-points, spin-polarised): 60 s on 16 vCPUs (AMD EPYC)."]}}